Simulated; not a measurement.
{"material": "Immm CsS(011) on P6₃mc GaN(11-20)", "family": "junctions of semiconductors and insulators", "design": {"substrate": "GaN", "film": "CsS", "fit": 1}, "method": "One abrupt interface between two stoichiometric slabs in vacuum, at 0 K, with the film strained to the substrate. Indices are on the axes of each space group's standard setting. Each crystal was relaxed beforehand in r²SCAN+rVV10 in VASP. The learned potential PET-MAD ranked its faces and endings, and with D3 chose the arrangement, and but for magnetic metals and some other magnets set the film's thinning and inner displacements and each slab's far face, which DFT holds as they are. r²SCAN+rVV10 in our DFT code (PAW, 480 eV, dipole correction) relaxed up to 6 Å on each side of the interface, and the same atoms of each slab alone, for up to three pairs of endings. The values are those of the pair with the highest work of separation less the cost of its two cuts, which is the potential's less what the bare slabs gain in DFT. Band edges are those of the unstrained bulk crystals in HSE06, plus any spin–orbit shift from r²SCAN in VASP, lined up by the atoms' potentials in each slab's middle, and followed to the interface along any field there.", "check_against_measurements": {"summary": "The valence offsets were compared with published measurements on 103 pairs, whatever face was measured, and the conduction offsets on 40, many of them derived from measured gaps. They were 0.91 and 0.93 eV off (root mean square). Half of the valence offsets were within 0.38 eV, but 19 missed by over 1 eV, and the worst by 3.9 eV. Sorted afterwards, those with a face that is said to be made neutral by a partly filled plane, or with a warning of a field, did no better than predicting no change, and those with a gap of over 6 eV were about 1.2 eV off. The work and the dipole are unchecked. About a fifth of the library was added after this comparison: most of its magnets, ordered alloys and semimetals, every crystal of over 24 atoms, and those with Pr, Nd or a noble gas.", "properties": {"valence offset": {"bar": "missed, with a mean error in a change of 0.92 eV, against a bar of 0.35 and 1.76 for predicting no change", "least_change_taken_as_resolved": "0.95 eV"}, "conduction offset": {"bar": "missed, with a mean error in a change of 0.70 eV, against a bar of 0.35 and 1.42 for predicting no change", "least_change_taken_as_resolved": "0.95 eV"}}}, "known_limit": "Our DFT code often warns that a k-mesh, which is shifted off Γ, lacks the crystal's symmetry. For 107 bulk crystals with that warning, the HSE06 gaps were within 0.1 eV of VASP's. Its effect on the slabs is untested.", "warnings": ["Nothing tests how far the two crystals would react in time, or whether this interface could be grown. Other faces, endings or oxygen contents can give very different values."], "caution": "Some of these results are doubtful; see the notes after them.", "substrate": {"formula": "GaN", "space_group": "P6_3mc", "lattice_lengths_A": [3.182, 3.182, 5.183], "face": "(11-20)", "cells_in_the_ending": 1, "outer_planes_before_relaxing": "Ga₂N₂, Ga₂N₂ at 1.6 Å", "on_the_relaxed_bare_face": "each element's outermost atom lies at a depth of 0.0 Å for N and 0.2 Å for Ga", "hse06_gap_eV": 3.2, "r2scan_rvv10_gap_without_spin_orbit_coupling_eV": 2.32, "spin_orbit_coupling_included": true, "bare_ionisation_energy_eV": 6.63, "bare_electron_affinity_eV": 3.43}, "film": {"formula": "CsS", "space_group": "Immm", "lattice_lengths_A": [5.132, 7.331, 8.886], "face": "(011)", "cells_in_the_ending": 1, "outer_planes_before_relaxing": "Cs, S at 0.5 Å, S at 2.1 Å, Cs at 2.7 Å", "on_the_relaxed_bare_face": "each element's outermost atom lies at a depth of 0.0 Å for Cs and 0.6 Å for S", "note": "The lattice lengths are the unstrained crystal's, and the bare levels the strained film's.", "hse06_gap_eV": 2.7, "r2scan_rvv10_gap_without_spin_orbit_coupling_eV": 1.91, "spin_orbit_coupling_included": true, "bare_ionisation_energy_eV": 3.24, "bare_electron_affinity_eV": 0.54}, "fit": "2 cells of CsS(011) on 2 of GaN(11-20), with [100] along [0001], in 57.1 Å² and 128 atoms; the film is strained by +1.0% and −4.3% in the plane and +1.6% along its normal", "values": {"valence_offset_eV": 0.59, "conduction_offset_eV": 0.09, "work_of_separation_J_per_m2": 0.56, "shortest_distance_across_A": 2.58, "interface_dipole_eV": -2.8, "alignment": "between types I and II, as the two conduction edges are nearly level"}, "standard_errors": {}, "definitions": {"valence_offset_eV": "The film's valence edge less the substrate's.", "conduction_offset_eV": "The film's conduction edge less the substrate's.", "work_of_separation_J_per_m2": "The energy to part the interface into two relaxed slabs, with the film still strained.", "shortest_distance_across_A": "The shortest distance between an atom of the substrate and one of the film.", "interface_dipole_eV": "How far joining raises the film's levels against the substrate's, from where a common vacuum level puts them."}, "search": ["the learned potential PET-MAD, with D3's dispersion, relaxed 32 placings, and has a work of separation of 0.56 J/m² for this one", "GaN ends, before relaxing and in one cell of its face, in Ga₂N₂, Ga₂N₂ at 1.6 Å", "CsS ends, before relaxing and in one cell of its face, in Cs, S at 0.5 Å, S at 2.1 Å, Cs at 2.7 Å"], "other_endings": [], "bonding": "shortest distance across 2.58 Å (S–Ga, the film's atom first); contacts within 1.17 times their covalent radii and 0.7 Å of both atoms' shortest: S–Ga 3.5 per nm² at 2.58–2.59 Å, Cs–N 7.0 per nm² at 2.99–3.47 Å, Cs–Ga 3.5 per nm² at 3.22–3.23 Å", "structure": {"cell_A": [[5.183, 0.0, 0.0], [0.0, 11.024, 0.0], [0.0, 0.0, 53.76]], "symbols": "Ga Ga N N Ga Ga N N Ga Ga N N Ga Ga N N Ga Ga N N Ga Ga N N Ga Ga N N Ga Ga N N Ga Ga N N Ga Ga N N Ga Ga N N Ga Ga N N Ga Ga N N Ga Ga N N Ga Ga N N Ga Ga N N Ga Ga N N Ga Ga N N Ga Ga N N Ga Ga N N Ga Ga N N Ga Ga N N Ga Ga N N Ga Ga N N Cs S S Cs Cs S S Cs Cs S S Cs Cs S S Cs Cs S S Cs Cs S S Cs Cs S S Cs Cs S S Cs", "substrate_atoms": 96, "positions_from_the_learned_potential_A": [[5.06, 0.73, 7.41], [2.46, 4.78, 7.41], [3.25, 0.93, 7.18], [0.66, 4.57, 7.18], [5.18, 3.65, 8.73], [2.59, 1.86, 8.73], [3.23, 3.68, 8.77], [0.64, 1.84, 8.77], [5.18, 0.91, 10.39], [2.59, 4.6, 10.39], [3.22, 0.93, 10.36], [0.63, 4.58, 10.36], [5.18, 3.67, 11.95], [2.59, 1.84, 11.95], [3.23, 3.67, 11.95], [0.64, 1.84, 11.95], [5.18, 0.92, 13.54], [2.59, 4.59, 13.54], [3.23, 0.92, 13.54], [0.64, 4.59, 13.54], [5.18, 3.67, 15.14], [2.59, 1.84, 15.14], [3.23, 3.67, 15.14], [0.64, 1.84, 15.14], [5.18, 0.92, 16.73], [2.59, 4.59, 16.73], [3.23, 0.92, 16.73], [0.64, 4.59, 16.73], [5.18, 3.67, 18.32], [2.59, 1.84, 18.32], [3.23, 3.67, 18.32], [0.64, 1.84, 18.32], [0.01, 0.91, 19.91], [2.59, 4.59, 19.9], [3.24, 0.91, 19.89], [0.64, 4.59, 19.92], [0.01, 3.67, 21.52], [2.6, 1.85, 21.44], [3.24, 3.69, 21.49], [0.65, 1.83, 21.5], [0.02, 0.9, 23.12], [2.61, 4.63, 23.1], [3.26, 0.92, 23.05], [0.67, 4.59, 23.13], [0.0, 3.55, 24.66], [2.51, 2.1, 24.32], [3.32, 3.72, 24.63], [0.72, 1.8, 24.65], [5.06, 6.24, 7.41], [2.46, 10.3, 7.41], [3.25, 6.45, 7.18], [0.66, 10.09, 7.18], [5.18, 9.17, 8.73], [2.59, 7.37, 8.73], [3.23, 9.19, 8.77], [0.64, 7.35, 8.77], [5.18, 6.42, 10.39], [2.59, 10.11, 10.39], [3.22, 6.44, 10.36], [0.63, 10.09, 10.36], [5.18, 9.19, 11.95], [2.59, 7.35, 11.95], [3.23, 9.19, 11.95], [0.64, 7.35, 11.95], [5.18, 6.43, 13.54], [2.59, 10.11, 13.54], [3.23, 6.43, 13.54], [0.64, 10.11, 13.54], [5.18, 9.19, 15.14], [2.59, 7.35, 15.14], [3.23, 9.19, 15.14], [0.64, 7.35, 15.14], [5.18, 6.43, 16.73], [2.59, 10.11, 16.73], [3.23, 6.43, 16.73], [0.64, 10.11, 16.73], [5.18, 9.19, 18.32], [2.59, 7.35, 18.32], [3.23, 9.19, 18.32], [0.64, 7.35, 18.32], [0.0, 6.43, 19.91], [2.59, 10.11, 19.9], [3.23, 6.43, 19.89], [0.63, 10.1, 19.92], [5.17, 9.18, 21.52], [2.58, 7.36, 21.44], [3.21, 9.2, 21.49], [0.63, 7.34, 21.5], [5.17, 6.41, 23.12], [2.57, 10.14, 23.08], [3.23, 6.45, 23.07], [0.62, 10.09, 23.15], [5.05, 9.06, 24.68], [2.39, 7.6, 24.32], [3.19, 9.22, 24.64], [0.61, 7.32, 24.69], [4.07, 5.18, 46.58], [1.48, 7.35, 45.95], [1.48, 5.94, 44.39], [1.47, 2.62, 43.77], [1.49, 6.21, 40.84], [1.49, 2.92, 40.18], [4.08, 6.95, 38.68], [4.08, 3.65, 38.02], [4.08, 7.26, 35.09], [4.08, 3.96, 34.43], [4.08, 2.48, 32.93], [1.48, 4.7, 32.27], [3.57, 2.62, 29.35], [0.85, 4.86, 28.77], [0.8, 3.5, 27.14], [3.5, 5.79, 26.76], [1.48, 10.7, 46.58], [4.07, 1.84, 45.95], [4.07, 0.42, 44.39], [4.07, 8.13, 43.77], [4.08, 0.7, 40.84], [4.08, 8.43, 40.18], [1.49, 1.43, 38.68], [1.48, 9.16, 38.02], [1.49, 1.74, 35.09], [1.49, 9.47, 34.43], [1.49, 7.99, 32.93], [4.08, 10.21, 32.27], [2.4, 8.04, 29.5], [5.08, 10.32, 28.92], [0.03, 8.94, 27.31], [2.48, 0.07, 26.84]], "relaxed_positions_A": [[5.06, 0.73, 7.41], [2.46, 4.78, 7.41], [3.25, 0.93, 7.18], [0.66, 4.57, 7.18], [5.18, 3.65, 8.73], [2.59, 1.86, 8.73], [3.23, 3.68, 8.77], [0.64, 1.84, 8.77], [5.18, 0.91, 10.39], [2.59, 4.6, 10.39], [3.22, 0.93, 10.36], [0.63, 4.58, 10.36], [5.18, 3.67, 11.95], [2.59, 1.84, 11.95], [3.23, 3.67, 11.95], [0.64, 1.84, 11.95], [5.18, 0.92, 13.54], [2.59, 4.59, 13.54], [3.23, 0.92, 13.54], [0.64, 4.59, 13.54], [5.18, 3.67, 15.14], [2.59, 1.84, 15.14], [3.23, 3.67, 15.14], [0.64, 1.84, 15.14], [5.18, 0.92, 16.73], [2.59, 4.59, 16.73], [3.23, 0.92, 16.73], [0.64, 4.59, 16.73], [5.18, 3.67, 18.32], [2.59, 1.84, 18.32], [3.23, 3.67, 18.32], [0.64, 1.84, 18.32], [0.0, 0.91, 19.91], [2.59, 4.59, 19.91], [3.24, 0.91, 19.89], [0.64, 4.59, 19.92], [0.01, 3.67, 21.53], [2.6, 1.85, 21.44], [3.24, 3.69, 21.49], [0.65, 1.83, 21.49], [0.02, 0.9, 23.12], [2.61, 4.63, 23.1], [3.25, 0.92, 23.05], [0.66, 4.59, 23.14], [-0.0, 3.55, 24.69], [2.49, 2.1, 24.33], [3.32, 3.71, 24.63], [0.71, 1.8, 24.65], [5.06, 6.24, 7.41], [2.46, 10.3, 7.41], [3.25, 6.45, 7.18], [0.66, 10.09, 7.18], [5.18, 9.17, 8.73], [2.59, 7.37, 8.73], [3.23, 9.19, 8.77], [0.64, 7.35, 8.77], [5.18, 6.42, 10.39], [2.59, 10.11, 10.39], [3.22, 6.44, 10.36], [0.63, 10.09, 10.36], [5.18, 9.19, 11.95], [2.59, 7.35, 11.95], [3.23, 9.19, 11.95], [0.64, 7.35, 11.95], [5.18, 6.43, 13.54], [2.59, 10.11, 13.54], [3.23, 6.43, 13.54], [0.64, 10.11, 13.54], [5.18, 9.19, 15.14], [2.59, 7.35, 15.14], [3.23, 9.19, 15.14], [0.64, 7.35, 15.14], [5.18, 6.43, 16.73], [2.59, 10.11, 16.73], [3.23, 6.43, 16.73], [0.64, 10.11, 16.73], [5.18, 9.19, 18.32], [2.59, 7.35, 18.32], [3.23, 9.19, 18.32], [0.64, 7.35, 18.32], [0.0, 6.43, 19.91], [2.58, 10.1, 19.9], [3.23, 6.43, 19.89], [0.63, 10.1, 19.92], [5.17, 9.18, 21.53], [2.58, 7.36, 21.45], [3.21, 9.2, 21.48], [0.63, 7.34, 21.5], [5.17, 6.41, 23.12], [2.57, 10.14, 23.09], [3.23, 6.45, 23.06], [0.62, 10.09, 23.16], [5.05, 9.07, 24.7], [2.38, 7.6, 24.34], [3.19, 9.22, 24.64], [0.61, 7.32, 24.69], [4.11, 5.23, 46.55], [1.51, 7.4, 45.93], [1.51, 5.99, 44.36], [1.51, 2.66, 43.74], [1.52, 6.26, 40.81], [1.52, 2.97, 40.15], [4.11, 7.0, 38.65], [4.11, 3.7, 38.0], [4.11, 7.31, 35.07], [4.11, 4.01, 34.41], [4.11, 2.53, 32.91], [1.52, 4.75, 32.25], [3.55, 2.61, 29.37], [0.83, 4.86, 28.77], [0.8, 3.49, 27.14], [3.47, 5.79, 26.77], [1.51, 10.75, 46.55], [4.1, 1.89, 45.93], [4.1, 0.47, 44.36], [4.1, 8.18, 43.74], [4.11, 0.75, 40.81], [4.11, 8.48, 40.15], [1.52, 1.48, 38.65], [1.52, 9.21, 38.0], [1.52, 1.79, 35.07], [1.52, 9.52, 34.41], [1.52, 8.04, 32.91], [4.11, 10.26, 32.25], [2.44, 8.04, 29.51], [5.12, 10.31, 28.89], [0.09, 8.93, 27.28], [2.54, 0.08, 26.86]], "largest_force_eV_per_A": 0.073}, "notes_on_the_results": {"warnings": ["The calculated cell of CsS differs in shape from its measured one by over 5%, so the fit and the strains may not be the real crystal's."]}, "run_times": ["structure search with the learned potential PET-MAD and D3 (128 atoms): 252 s on 16 vCPUs (AMD EPYC).", "r²SCAN+rVV10 potentials and edges of a bulk crystal in our DFT code, 2 runs (4 atoms): 5 to 6 s each on 16 vCPUs (AMD EPYC, Intel Xeon).", "HSE06 band edges of a bulk crystal in our DFT code, 2 runs (4 atoms): 7 to 9 s each on 16 vCPUs (AMD EPYC, Intel Xeon).", "r²SCAN+rVV10 relaxation of a slab in our DFT code, 3 runs (32 to 128 atoms): 71 to 250 s each on 16 vCPUs (Intel Xeon).", "r²SCAN+rVV10 single point of a slab in our DFT code, 3 runs (32 to 128 atoms): 19 to 117 s each on 16 vCPUs (AMD EPYC, Intel Xeon)."]}